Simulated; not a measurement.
{"series": "Responses to fields and strains: ZrO2 with 2n Tm on cation sites and n anion vacancies, in a cell of 32 formula units, stress-free", "what_changes": "the number n", "about": "These values are gathered from the members' own records, and the series may have further members that aren't given here. A pair of members is compared in the methods that have both. The methods disagree on it if two put it in opposite orders, each by more than any stated margin, and it's otherwise too close to tell if one is within that margin. Signs are counted likewise. A percentage is null where the mean size is within the margin. Agreement between methods doesn't show that they're right.", "quantities": [{"quantity": "the polar phase's mean static permittivity", "methods_and_checks": ["DFT, for one domain at 0 K, from structures that the learned potential PET-MAD proposed. Each functional has its own relaxations. Against measurements, the static permittivity of stress-free cells in r²SCAN+rVV10 had errors of −31 to +145% (8 values) in HfO2 and its alloys and −11 to +27% (6 values) in ZrO2 and its alloys."], "members": [{"member": "n = 0 (Zr32O64)", "r²SCAN+rVV10": 25.0, "r²SCAN": 25.8, "PBEsol": 26.4, "LDA": 24.5, "HSE06": 24.8}, {"member": "n = 1 (Zr30Tm2O63)", "r²SCAN+rVV10": 25.1, "r²SCAN": 25.8, "PBEsol": 26.3, "LDA": 24.8, "HSE06": 24.9}, {"member": "n = 2 (Zr28Tm4O62)", "note": "In r²SCAN, LDA and HSE06 the polar cell lies 25 to 27% of the way from the pure phase to the tetragonal phase, so its piezoelectric constants can be far from an undistorted one's.", "r²SCAN+rVV10": 30.3, "r²SCAN": 32.7, "PBEsol": 30.8, "LDA": 29.9, "HSE06": 30.6}, {"member": "n = 3 (Zr26Tm6O61)", "note": "In every method the polar cell lies 39 to 42% of the way from the pure phase to the tetragonal phase, so its piezoelectric constants can be far from an undistorted one's.", "r²SCAN+rVV10": 28.4, "r²SCAN": 29.5, "PBEsol": 30.0, "LDA": 29.0, "HSE06": 28.3}], "agreement": {"margin": 0.3, "all methods": {"on_each_member's_sign": {"agree": 4, "disagree": 0}, "on_each_pair's_order": {"agree": 5, "disagree": 0, "too_close_to_tell": 1}}, "r²SCAN against r²SCAN+rVV10": {"on_each_member's_sign": {"agree": 4, "disagree": 0}, "on_each_pair's_order": {"agree": 5, "disagree": 0, "too_close_to_tell": 1}, "mean_difference": 1.25, "mean_absolute_difference_as_percent_of_the_mean_size": 4.6, "mean_absolute_difference_in_changes_between_members_as_percent_of_their_mean_size": 28.1}, "PBEsol against r²SCAN+rVV10": {"on_each_member's_sign": {"agree": 4, "disagree": 0}, "on_each_pair's_order": {"agree": 5, "disagree": 0, "too_close_to_tell": 1}, "mean_difference": 1.17, "mean_absolute_difference_as_percent_of_the_mean_size": 4.3, "mean_absolute_difference_in_changes_between_members_as_percent_of_their_mean_size": 18.2}, "LDA against r²SCAN+rVV10": {"on_each_member's_sign": {"agree": 4, "disagree": 0}, "on_each_pair's_order": {"agree": 5, "disagree": 0, "too_close_to_tell": 1}, "mean_difference": -0.15, "mean_absolute_difference_as_percent_of_the_mean_size": 1.7, "mean_absolute_difference_in_changes_between_members_as_percent_of_their_mean_size": 17.7}, "HSE06 against r²SCAN+rVV10": {"on_each_member's_sign": {"agree": 4, "disagree": 0}, "on_each_pair's_order": {"agree": 5, "disagree": 0, "too_close_to_tell": 1}, "mean_difference": -0.05, "mean_absolute_difference_as_percent_of_the_mean_size": 0.7, "mean_absolute_difference_in_changes_between_members_as_percent_of_their_mean_size": 8.3}}}, {"quantity": "the polar phase's e33, in C/m²", "methods_and_checks": ["DFT, for one domain at 0 K, from structures that the learned potential PET-MAD proposed. Each functional has its own relaxations. Signs are for an axis along the polarisation, as counted from the fluorite structure. This quantity wasn't checked against measurements in HfO2 or ZrO2."], "members": [{"member": "n = 0 (Zr32O64)", "r²SCAN+rVV10": -1.66, "r²SCAN": -1.48, "PBEsol": -1.56, "LDA": -1.78, "HSE06": -1.41}, {"member": "n = 1 (Zr30Tm2O63)", "r²SCAN+rVV10": -1.47, "r²SCAN": -1.27, "PBEsol": -1.36, "LDA": -1.59, "HSE06": -1.18}, {"member": "n = 2 (Zr28Tm4O62)", "note": "In r²SCAN, LDA and HSE06 the polar cell lies 25 to 27% of the way from the pure phase to the tetragonal phase, so its piezoelectric constants can be far from an undistorted one's.", "r²SCAN": -0.16, "PBEsol": -0.46, "LDA": -0.47, "HSE06": 0.18}, {"member": "n = 3 (Zr26Tm6O61)", "note": "In every method the polar cell lies 39 to 42% of the way from the pure phase to the tetragonal phase, so its piezoelectric constants can be far from an undistorted one's.", "r²SCAN": 0.23, "PBEsol": 0.29, "LDA": -0.26, "HSE06": 0.26}]}, {"quantity": "the polar phase's d33 with its plane clamped, in pm/V", "methods_and_checks": ["DFT, for one domain at 0 K, from structures that the learned potential PET-MAD proposed. Each functional has its own relaxations. Signs are for an axis along the polarisation, as counted from the fluorite structure. This quantity wasn't checked against measurements in HfO2 or ZrO2."], "members": [{"member": "n = 0 (Zr32O64)", "r²SCAN+rVV10": -4.43, "r²SCAN": -3.9, "PBEsol": -4.29, "LDA": -4.76, "HSE06": -3.56}, {"member": "n = 1 (Zr30Tm2O63)", "r²SCAN+rVV10": -3.97, "r²SCAN": -3.39, "PBEsol": -3.79, "LDA": -4.26, "HSE06": -3.02}, {"member": "n = 2 (Zr28Tm4O62)", "note": "In r²SCAN, LDA and HSE06 the polar cell lies 25 to 27% of the way from the pure phase to the tetragonal phase, so its piezoelectric constants can be far from an undistorted one's.", "r²SCAN": -0.28, "PBEsol": -1.55, "LDA": -1.23, "HSE06": 0.66}, {"member": "n = 3 (Zr26Tm6O61)", "note": "In every method the polar cell lies 39 to 42% of the way from the pure phase to the tetragonal phase, so its piezoelectric constants can be far from an undistorted one's.", "r²SCAN": 0.64, "PBEsol": 0.82, "LDA": -0.63, "HSE06": 0.7}]}, {"quantity": "the tetragonal phase's mean static permittivity", "methods_and_checks": ["DFT, for one domain at 0 K, from structures that the learned potential PET-MAD proposed. Each functional has its own relaxations. Against measurements, the static permittivity of stress-free cells in r²SCAN+rVV10 had errors of −31 to +145% (8 values) in HfO2 and its alloys and −11 to +27% (6 values) in ZrO2 and its alloys."], "members": [{"member": "n = 0 (Zr32O64)", "r²SCAN+rVV10": 48.7, "r²SCAN": 56.8, "PBEsol": 51.5, "LDA": 40.2, "HSE06": 52.3}, {"member": "n = 1 (Zr30Tm2O63)", "r²SCAN+rVV10": 40.8, "r²SCAN": 46.4, "PBEsol": 43.3, "LDA": 35.7, "HSE06": 43.4}, {"member": "n = 2 (Zr28Tm4O62)", "r²SCAN+rVV10": 33.1, "r²SCAN": 35.0, "PBEsol": 35.7, "LDA": 32.8, "HSE06": 34.1}, {"member": "n = 3 (Zr26Tm6O61)", "note": "In r²SCAN+rVV10 it's nearer to the cubic phase than to the tetragonal one. In r²SCAN, LDA and HSE06 the tetragonal cell has distorted with the cell's own period, and only 49 to 74% of the Hf and Zr that could have eight bonds keep them. That can halve its permittivity.", "r²SCAN+rVV10": 32.2, "r²SCAN": 31.3, "PBEsol": 35.0, "LDA": 30.8, "HSE06": 29.9}], "agreement": {"margin": 0.4, "all methods": {"on_each_member's_sign": {"agree": 4, "disagree": 0}, "on_each_pair's_order": {"agree": 6, "disagree": 0}}, "r²SCAN against r²SCAN+rVV10": {"on_each_member's_sign": {"agree": 4, "disagree": 0}, "on_each_pair's_order": {"agree": 6, "disagree": 0}, "mean_difference": 3.67, "mean_absolute_difference_as_percent_of_the_mean_size": 10.7, "mean_absolute_difference_in_changes_between_members_as_percent_of_their_mean_size": 53.7}, "PBEsol against r²SCAN+rVV10": {"on_each_member's_sign": {"agree": 4, "disagree": 0}, "on_each_pair's_order": {"agree": 6, "disagree": 0}, "mean_difference": 2.67, "mean_absolute_difference_as_percent_of_the_mean_size": 6.9, "mean_absolute_difference_in_changes_between_members_as_percent_of_their_mean_size": 1.9}, "LDA against r²SCAN+rVV10": {"on_each_member's_sign": {"agree": 4, "disagree": 0}, "on_each_pair's_order": {"agree": 6, "disagree": 0}, "mean_difference": -3.83, "mean_absolute_difference_as_percent_of_the_mean_size": 9.9, "mean_absolute_difference_in_changes_between_members_as_percent_of_their_mean_size": 49.5}, "HSE06 against r²SCAN+rVV10": {"on_each_member's_sign": {"agree": 4, "disagree": 0}, "on_each_pair's_order": {"agree": 6, "disagree": 0}, "mean_difference": 1.22, "mean_absolute_difference_as_percent_of_the_mean_size": 6.1, "mean_absolute_difference_in_changes_between_members_as_percent_of_their_mean_size": 33.7}}}, {"quantity": "the monoclinic phase's mean static permittivity", "methods_and_checks": ["DFT, for one domain at 0 K, from structures that the learned potential PET-MAD proposed. Each functional has its own relaxations. Against measurements, the static permittivity of stress-free cells in r²SCAN+rVV10 had errors of −31 to +145% (8 values) in HfO2 and its alloys and −11 to +27% (6 values) in ZrO2 and its alloys."], "members": [{"member": "n = 0 (Zr32O64)", "r²SCAN+rVV10": 19.8, "r²SCAN": 20.1, "PBEsol": 20.6, "LDA": 19.5, "HSE06": 19.2}, {"member": "n = 1 (Zr30Tm2O63)", "r²SCAN+rVV10": 19.4, "r²SCAN": 19.8, "PBEsol": 20.3, "LDA": 19.1, "HSE06": 19.0}, {"member": "n = 2 (Zr28Tm4O62)", "r²SCAN+rVV10": 18.6, "r²SCAN": 19.0, "PBEsol": 19.4, "LDA": 18.3, "HSE06": 18.4}, {"member": "n = 3 (Zr26Tm6O61)", "note": "In every method the monoclinic cell lies 29 to 36% of the way from the pure phase to the tetragonal phase, so its permittivity can be far from an undistorted one's.", "r²SCAN+rVV10": 20.0, "r²SCAN": 20.1, "PBEsol": 20.5, "LDA": 19.6, "HSE06": 19.5}], "agreement": {"all methods": {"on_each_member's_sign": {"agree": 4, "disagree": 0}, "on_each_pair's_order": {"agree": 3, "disagree": 0, "too_close_to_tell": 3}}, "r²SCAN against r²SCAN+rVV10": {"on_each_member's_sign": {"agree": 4, "disagree": 0}, "on_each_pair's_order": {"agree": 5, "disagree": 0, "too_close_to_tell": 1}, "mean_difference": 0.3, "mean_absolute_difference_as_percent_of_the_mean_size": 1.5, "mean_absolute_difference_in_changes_between_members_as_percent_of_their_mean_size": 21.7}, "PBEsol against r²SCAN+rVV10": {"on_each_member's_sign": {"agree": 4, "disagree": 0}, "on_each_pair's_order": {"agree": 4, "disagree": 0, "too_close_to_tell": 2}, "mean_difference": 0.75, "mean_absolute_difference_as_percent_of_the_mean_size": 3.9, "mean_absolute_difference_in_changes_between_members_as_percent_of_their_mean_size": 26.1}, "LDA against r²SCAN+rVV10": {"on_each_member's_sign": {"agree": 4, "disagree": 0}, "on_each_pair's_order": {"agree": 5, "disagree": 0, "too_close_to_tell": 1}, "mean_difference": -0.325, "mean_absolute_difference_as_percent_of_the_mean_size": 1.7, "mean_absolute_difference_in_changes_between_members_as_percent_of_their_mean_size": 6.5}, "HSE06 against r²SCAN+rVV10": {"on_each_member's_sign": {"agree": 4, "disagree": 0}, "on_each_pair's_order": {"agree": 4, "disagree": 0, "too_close_to_tell": 2}, "mean_difference": -0.425, "mean_absolute_difference_as_percent_of_the_mean_size": 2.2, "mean_absolute_difference_in_changes_between_members_as_percent_of_their_mean_size": 28.3}}}]}